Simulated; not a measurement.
{"formula": "W3B2", "space_group": "Immm", "property": "optical response and colour of a metal", "method": {"name": "r²SCAN", "program": "dft", "known_error": "In our tests on 21 metals, its reflectance near 633 nm missed the measured one by 4 percentage points in the median, but by 19 to 28 in copper, TiN and AuAl₂, and in an earlier test by 38 in VN."}, "notes": ["The spectrum is that of independent particles, without local fields or spin–orbit coupling. The free electrons' damping isn't calculated, but taken as 0.1 eV. The transitions between bands are smeared by 0.1 eV, and their lifetimes, which would smooth peaks and dips, are left out.", "A reflectance is a flat surface's at normal incidence, and the colour is that of its mirror reflection in daylight. They and ε are means over polarisations. The film is free-standing and has that mean ε, and the sunlight is AM1.5G. The sphere is far smaller than the wavelength, and a value for a range is a mean over photon energy.", "The lowest plasmon is taken as the first energy at which ε₁ rises through zero with an ε₂ under 2, or under 5 if that zero is sharp."], "caution": "The crystal's structure or ground state is in some doubt; see the notes after the results.", "structure": {"cell": {"a": 3.122, "b": 4.92, "c": 7.585}, "sites": [["W", "2a", 0, 0, 0], ["W", "4j", 0.5, 0, 0.3009], ["B", "4h", 0, 0.1766, 0.5]], "relaxed_in": "r²SCAN", "starting_structure": "a calculated one from the Alexandria database"}, "values": {"unscreened_plasma_energy_of_free_electrons_eV": 4.85, "least_unscreened_plasma_energy_over_polarisations_eV": 4.33, "polarisation_of_plasmon_and_onset": "along b", "lowest_plasmon_eV": null, "interband_onset_eV": null, "reflectance_percent": {"450 nm": 51, "550 nm": 56, "633 nm": 60, "650 nm": 61}, "permittivity_at_633_nm": {"ε1": 1.7, "ε2": 28}, "interband_ε2": {"0.5 eV": 64, "0.75 eV": 58, "1 eV": 46, "1.25 eV": 31, "1.5 eV": 27, "2 eV": 27, "3 eV": 18, "5 eV": 13}, "colour_CIELAB": {"L*": 80, "a*": 1, "b*": 5, "C*": 6}, "sunlight_absorbed_by_an_opaque_piece_percent": 39, "daylight_through_a_10_nm_film_percent": 18, "width_of_hyperbolic_range_eV": 0.0, "absorption_of_a_small_sphere_in_water_um2_per_um3": {"400 to 700 nm": 13, "700 to 1350 nm": 3.8}, "mean_interband_ε2_from_800_to_2500_nm": 44}, "ground_state": {"method": "r²SCAN", "program": "dft", "energy_above_hull_meV_per_atom": 110, "magnetic_order": "none"}, "notes_on_the_results": {"notes": ["The free electrons' plasma energy is 4.85 eV (4.7 along a, 5.5 along b and 4.3 along c). The plasmon is given for light polarised along b, where the crystal conducts best. That polarisation's ε₁ first rises through zero at 2.73 eV, but with an ε₂ of 12 that is too damped to count as a plasmon. That polarisation has no plasmon up to 24 eV.", "For light polarised along b, the ε₂ of the transitions between bands is already over 1 at 0.3 eV, the lowest energy that is looked at, so no onset is given.", "At 633 nm, by axis, ε is 1.5 + 35i along a, −7.7 + 16i along b and 11 + 33i along c. Depending on the polarisation, it reflects 62% along a, 62% along b and 58% along c, a contrast of 4 points.", "The absorption of a small sphere of it in water has no strong, clear peak between 0.5 and 5 eV, but rises to 37 μm² per μm³ by 5 eV. The sphere's plasmon needs ε₁ near −3.5 and a small ε₂.", "From 1.05 eV to 2.73 eV, ε₁ is negative for one polarisation and positive for another, and that is the widest of several such stretches. But to count as hyperbolic it has to be larger in size than ε₂ in both, and no such range is 0.05 eV wide. Within that stretch it comes nearest at 1.76 eV, where ε is 10 + 38i along a, −12 + 19i along b and 14 + 27i along c.", "The remaining notes are on the crystal's structure and ground state.", "Another structure of this formula, one built by analogy with a form of Mo₃B₂, in space group P4/mbm, lies 76 meV per atom below the crystal."]}, "run_times": {"this_property": ["r²SCAN single point with independent-particle optics (5 atoms, 1,152 k-points, 61 bands, k·p interpolation between the k-points): 56 s on 4 vCPUs (AMD EPYC)."]}}